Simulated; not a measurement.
{"formula": "Ba4Mn3CmO12", "space_group": "C2/m", "property": "orbital make-up of the electronic states", "method": {"name": "r²SCAN+U (U = 1.7 eV on Mn), with Löwdin's projections of the states", "program": "our DFT code", "known_error": "In our tests on eleven compounds of Cr to Ni, VASP's U, which acts on other orbitals than our DFT code's, gave the d states 1 to 9 points more of the valence edge, in one made the lowest empty state another band's, and moved the d states' centre up by up to 0.4 eV and the anion's p down by up to 0.6 in the five where those were compared, while another choice of orbitals often changes a share by 10 to 60% of itself."}, "notes": ["Our DFT code projects the states on free atoms' orbitals, made orthogonal by Löwdin's method, and our own script averages over energy, so counts and shares are approximate.", "A shell's centre is the mean energy of the middle 80% of its filled states, over all its element's atoms, and its marks are the means around their 10% and 90% points. Its count includes its share of the bonds, so a formally empty shell has one too.", "What a shell has below the lowest energy that is counted, as in the 2s bands of N, O and F, is left out, so its count can be short.", "Energies are from the valence-band top, and states are counted down to −12 eV, or −17 for Ba 5p. A shell may have gaps between its marks, so its centre is a mean and needn't be a level. Weight in a distant band can pull a mark far out, and the centre too.", "The U lowers the filled states of the shell that it acts on and raises the empty ones, so these figures depend on its size.", "In reality the 5f states of Cm are much changed by spin–orbit coupling and by correlation, which are left out, so their figures are only a rough guide.", "The shares of the highest filled and the lowest empty state are means over any states that are degenerate with them. Those within 0.3 eV can differ, since a flatter band nearby can outweigh that state.", "The rest of the states lies in shells that aren't named, such as most elements' outer s, or in no orbital, as between the atoms. Most metals' empty p shells aren't projected on, so their neighbours' counts and shares take in part of that weight.", "The empty d shell of Ba is projected on for the shares, and not for the counts.", "The d shells of Ba and Cm are wide enough to take in part of the neighbours' states, so their weight in the filled states can be too high.", "These states are calculated without spin–orbit coupling, which would split Ba 5p.", "The remaining notes are on the crystal's structure and ground state.", "Nearly all the compounds of Cm from which the hull is built are copies of like elements' compounds, so a missing competing phase is likelier than usual.", "In our tests on oxides, the gap in r²SCAN with a U missed measured ones by 0.5 eV on average, and was about as often too wide as too narrow.", "r²SCAN+U can choose the wrong magnetic order, or give one to a crystal that really has none."], "caution": "The crystal's structure or ground state is in some doubt; see the notes after the results.", "values": {"filled_shells": {"Ba 5p": {"electrons_per_atom": 5.9, "centre_eV": -11.17, "lower_mark_eV": -11.4, "upper_mark_eV": -10.3}, "Mn 3d": {"electrons_per_atom": 4.8, "centre_eV": -4.02, "lower_mark_eV": -5.6, "upper_mark_eV": -1.3}, "Cm 6d": {"electrons_per_atom": 1.6, "centre_eV": -3.33, "lower_mark_eV": -7.3, "upper_mark_eV": -1.6}, "Cm 5f": {"electrons_per_atom": 6.9, "centre_eV": -1.83, "lower_mark_eV": -3.5, "upper_mark_eV": -0.4}, "O 2p": {"electrons_per_atom": 5.0, "centre_eV": -2.54, "lower_mark_eV": -4.8, "upper_mark_eV": -0.9}}, "shares_within_0.3_eV_of_the_valence_band_top_percent": {"O 2p": 51, "Cm 5f": 38, "Mn 3d": 6, "Ba 5d": 1, "the rest": 3}, "shares_within_0.3_eV_of_the_conduction_band_bottom_percent": {"Cm 5f": 50, "O 2p": 40, "Mn 3d": 6, "the rest": 4}, "shares_of_the_highest_filled_state_percent": {"O 2p": 53, "Cm 5f": 36, "Mn 3d": 6, "Ba 5d": 1, "the rest": 3}, "shares_of_the_lowest_empty_state_percent": {"Cm 5f": 51, "O 2p": 38, "Mn 3d": 6, "Ba 5d": 1, "the rest": 4}}, "structure": {"cell": {"a": 10.034, "b": 5.837, "c": 10.109, "beta": 109.38}, "sites": [["Ba", "4i", 0.2125, 0, 0.6523], ["Ba", "4i", 0.3725, 0, 0.107], ["Mn", "2a", 0, 0, 0], ["Mn", "4i", 0.0938, 0, 0.262], ["Cm", "2d", 0, 0.5, 0.5], ["O", "4i", 0.0976, 0, 0.867], ["O", "4i", 0.2928, 0, 0.3547], ["O", "8j", 0.0595, 0.2315, 0.3727], ["O", "8j", 0.1179, 0.2191, 0.1232]], "relaxed_in": "r²SCAN+U (U = 1.7 eV on Mn)", "starting_structure": "a guess, made by putting other elements into another crystal's structure, with its cell estimated from like compounds, by learned potentials and a fit to DFT's volumes"}, "ground_state": {"method": "r²SCAN+U", "program": "our DFT code", "energy_above_hull_meV_per_atom": 0, "magnetic_order": "antiferromagnetic", "kind_of_order_is_decided_in_this_method": false}, "notes_on_the_results": {"notes": ["The highest energy at which Ba 5p holds most of the states is −10.88 eV, and the next band begins 4.80 eV above that.", "The remaining notes are on the crystal's structure and ground state.", "The crystal's relaxation began in space group R-3m with 20 atoms in the primitive cell, and didn't keep that symmetry.", "The magnetic order is undecided, since the order that was lowest in rougher runs has no final run on this structure.", "The pattern of the opposed spins is in doubt, since the order that was lowest in rougher runs seems to lack a change of structure by which the ground state gained.", "The electrons with a U may settle in several states, and this is the lowest that a search found in this cell.", "The ground state's band edges weren't searched for again with spin–orbit coupling, so its gap with that may be too wide."]}, "run_times": {"this_property": ["Our DFT code, r²SCAN+U single point with density of states, 2 runs (40 atoms, 45 k-points, 360-point k-mesh for the density of states, spin-polarised): 9.6 min each on 16 vCPUs (Intel Xeon).", "Of these, the runs added for the analysis of the shells (methods run: r²SCAN+U) used 2.6 vCPU-hours.", "Of these, the runs added for the analysis of the band edges (methods run: r²SCAN+U) used 2.6 vCPU-hours.", "A calculation may also rest on runs that weren't added for it."]}}